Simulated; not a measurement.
{"formula": "NiSeO3", "space_group": "Pnma", "property": "Bader charges", "method": {"name": "r²SCAN+U (U = 2.4 eV on Ni), with Bader's analysis of the density", "program": "our DFT code", "known_error": "In our tests on over 100 crystals, our DFT code's and VASP's mean charges of an element differed by 0.01 e in the median, and by about 0.3 e at most, in perchlorates, where our DFT code's match a calculation with all the electrons."}, "notes": ["A Bader charge is not an oxidation state: in a salt it's usually smaller, and in an alloy it also counts how the atoms share the space.", "Our own script averages the atoms' charges, and gives any maximum of the density on a bond between two like atoms of a non-metal or metalloid to those atoms.", "The remaining notes are on the crystal's structure and ground state.", "A real form can lie above another if it is made at high pressure or temperature. DFT can also misrank two forms, as r²SCAN puts rutile above anatase, and hcp Co above bcc.", "In our tests on oxides of divalent Mn or Ni, the gap in r²SCAN with a U was mostly too narrow, by up to 1.8 eV.", "r²SCAN+U can choose the wrong magnetic order, or give one to a crystal that really has none."], "values": {"mean_charges_e": {"Ni": 1.37, "Se": 2.08, "O": -1.15}, "mean_basin_volumes_Å3": {"Ni": 9.1, "Se": 11.5, "O": 11.5}}, "structure": {"cell": {"a": 5.903, "b": 7.548, "c": 4.949}, "sites": [["Ni", "4a", 0, 0, 0], ["Se", "4c", 0.0212, 0.25, 0.4805], ["O", "4c", 0.0719, 0.25, 0.8237], ["O", "8d", 0.183, 0.0753, 0.361]], "relaxed_in": "r²SCAN+U (U = 2.4 eV on Ni)", "starting_structure": "a calculated one from the Materials Project"}, "ground_state": {"method": "r²SCAN+U", "program": "our DFT code", "energy_above_hull_meV_per_atom": 17, "magnetic_order": "antiferromagnetic"}, "notes_on_the_results": {"notes": ["The remaining notes are on the crystal's structure and ground state.", "The crystal lies 17 meV per atom above another structure of this formula, one from the Materials Project in space group C2/c."]}, "run_times": {"this_property": ["Our DFT code, r²SCAN+U single point with Bader charges (20 atoms, 180 k-points, spin-polarised): 41 s on 16 vCPUs (AMD EPYC)."]}}